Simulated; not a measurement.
{"formula": "SbSBr", "space_group": "Pnma", "property": "band gap", "method": {"name": "HSE06, without phonons or spin–orbit coupling, but for the values that name the coupling", "program": "dft", "known_error": "In our tests on 150 semiconductors to which it gave 1 to 4 eV, HSE06 missed the measured gap by 0.3 eV on average, and was up to about 1 eV too narrow in ionic ones."}, "notes": ["HSE06's band edges were sought on its k-mesh, at points where the ground state's bands lie at or near their edges, and where its own levels pointed to a narrower gap. So a place that symmetry doesn't fix is usually taken from those bands, and is only rough.", "The change that spin–orbit coupling makes to the gap is from HSE06 made self-consistent with it.", "In our tests on 16 gaps under 4 eV, HSE06 with the coupling was 0.2 eV narrower than measured on average, and it can be 1 eV narrower in an ionic crystal.", "Coordinates of k are in the reciprocal axes of the conventional cell."], "structure": {"cell": {"a": 8.332, "b": 3.948, "c": 9.774}, "sites": [["Sb", "4c", 0.1199, 0.25, 0.1331], ["S", "4c", 0.339, 0.25, 0.4531], ["Br", "4c", 0.013, 0.25, 0.6762]], "relaxed_in": "r²SCAN+rVV10", "starting_structure": "a calculated one from the Materials Project"}, "values": {"band_gap_eV": 2.39, "gap_type": "indirect", "valence_top_at": "near k = (0, 0.22, 0)", "conduction_bottom_at": "near k = (0.25, 0, 0.33)", "least_direct_gap_eV": 2.57, "least_direct_gap_at": "near k = (0.21, 0, 0.37)", "band_gap_with_spin_orbit_eV": 2.3, "least_direct_gap_with_spin_orbit_eV": 2.47}, "measured": ["The measured band gap is 2.2 eV, an indirect gap, at an unstated temperature, taken here to be of the form with space group Pnma (quoted by Butler et al., arXiv:1412.6929, 2014).", "A measured gap includes the effects of vibrations and of spin–orbit coupling, which usually narrow it, and an optical one is lower again by the exciton's binding. Where the gap is indirect, a value that isn't said to be direct or indirect may be the lowest direct gap.", "Measured: band gap 2.2 eV (single crystal, photoconductivity spectrum).", "Measured: optical gap 2.2 eV (approximate, light absorption).", "Measured: optical gap 2.22 eV (optical absorption)."], "ground_state": {"method": "r²SCAN+rVV10", "program": "dft", "energy_above_hull_meV_per_atom": 0, "band_gap_eV": 1.96, "band_gap_with_spin_orbit_eV": 1.88, "magnetic_order": "none"}, "notes_on_the_results": {"notes": ["The remaining notes are on the crystal's structure and ground state.", "The crystal's relaxation began in space group Pna2_1 with 12 atoms in the primitive cell, and ended within 0.03 Å of the higher symmetry of space group Pnma."]}, "run_times": {"this_property": ["HSE06 single point with band energies, 2 runs (12 atoms): 24 s (12 k-points, bands at 3 k-points) and 32 s (32 k-points, bands at 4 k-points) on 16 vCPUs (AMD EPYC).", "HSE06+SOC single point with band energies (12 atoms, 12 k-points, bands at 3 k-points): 3.6 min on 16 vCPUs (AMD EPYC).", "Together these used 73 vCPU-minutes."]}}